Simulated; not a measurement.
{"formula": "Rb3NaAu2As2", "space_group": "Pm", "property": "effective masses", "method": {"name": "r²SCAN+rVV10 without spin–orbit coupling or phonons, as the bare bands' conductivity masses, averaged over each edge's carriers at 300 K", "program": "The DFT code and BoltzTraP2 26.3.1", "known_error": "In our tests against HSE06 with spin–orbit coupling, r²SCAN's mean masses were 8% off for the electrons of 12 semiconductors and 13% off for the holes of nine, which were mostly too light."}, "notes": ["A carrier's mass is the harmonic mean over directions.", "The distance to the next band is the least at one k-point, among the states within 0.1 eV of the edge.", "Spin–orbit coupling on its heavy atoms can change the masses markedly.", "Coordinates of k are in the reciprocal axes of the conventional cell."], "caution": "The crystal's structure or ground state is in some doubt; see the notes after the results.", "structure": {"cell": {"a": 6.213, "b": 6.169, "c": 6.465, "beta": 105.22}, "sites": [["Rb", "1a", 0, 0, 0], ["Rb", "1a", 0.3586, 0, 0.6702], ["Rb", "1b", 0.0735, 0.5, 0.3434], ["Na", "1b", 0.6939, 0.5, 0.6483], ["Au", "2c", 0.5414, 0.2478, 0.1885], ["As", "1a", 0.7923, 0, 0.4506], ["As", "1b", 0.3265, 0.5, 0.9071]], "relaxed_in": "r²SCAN+rVV10", "starting_structure": "a calculated one from the Open Quantum Materials Database"}, "values": {"electron_mass_mₑ": 0.34, "electron_masses_by_direction_mₑ": {"along b": 0.17, "along [10−1]": 0.61, "at 2° from [101]": 0.79}, "electron_density_of_states_mass_mₑ": 0.41, "effective_density_of_conduction_states_at_300_K_per_cm3": 6.6e+18, "conduction_bottom_at": "Γ", "distance_to_the_next_conduction_band_eV": 0.55, "hole_mass_mₑ": 2.7, "hole_masses_by_direction_mₑ": {"along b": 2.1, "at 9° from [101]": 2.2, "at 11° from [10−1]": 5.6}, "hole_density_of_states_mass_mₑ": 4.2, "effective_density_of_valence_states_at_300_K_per_cm3": 2.1e+20, "valence_top_at": "zone-boundary point k = (0.5, 0, −0.5)", "distance_to_the_next_valence_band_eV": 0.46}, "ground_state": {"method": "r²SCAN+rVV10", "program": "dft", "energy_above_hull_meV_per_atom": 33, "magnetic_order": "none"}, "notes_on_the_results": {"notes": ["The remaining notes are on the crystal's structure and ground state.", "At its size, the gap in r²SCAN+rVV10 is typically 20 to 40% too narrow, by our tests, and can be under half the real one."]}, "run_times": {"this_property": ["r²SCAN+rVV10 single point with band energies, 5 runs (8 atoms, 36 k-points): from 12 s (bands at 75 k-points) to 29 s (bands at 297 k-points) on 16 vCPUs (Intel Xeon), summing to 1.7 min.", "r²SCAN+rVV10 single point with band energies (8 atoms, 36 k-points, bands at 5 k-points): 17 s on 4 vCPUs (Intel Xeon).", "BoltzTraP2, band interpolation and Boltzmann transport (8 atoms, 3 bands, 603 irreducible k-points): 32 s on 4 vCPUs (AMD EPYC).", "Together these used 30 vCPU-minutes."]}}